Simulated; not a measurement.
{"material": "ZrRh₃ on Cd₂SeTe(110)", "family": "metallic compounds on III–V and II–VI semiconductors", "design": {"semiconductor": "Cd2SeTe", "face": "(110)", "contact": "ZrRh3"}, "name": "ZrRh₃ on Cd₂SeTe(110)", "semiconductor": "Cd2SeTe", "semiconductor_face": "(110)", "contact": "ZrRh3", "contact_structure": "relaxed from COD 1539035", "contact_space_group": "Pm-3m", "spin": "none, so any magnetic order is left out", "terminating_element": null, "segregated_element": null, "method": "Periodic cells of alternating semiconductor and contact, each with two interfaces and its own orientation of the contact, which takes the strain. The learned potential PET-MAD chose each cell's endings and arrangement. Our DFT code then relaxed all but the semiconductor's middle in r²SCAN (PAW, 480 eV). A barrier joins r²SCAN's Fermi level to the bulk's HSE06 band edges through the electrostatic potential in that middle, with spin–orbit coupling in the valence edge. It and the interface energy are means of the cell's two interfaces. The interface energy is against the bulk semiconductor and the strained contact, whose strain energy is the learned potential's, at the chemical potentials given, which are in the middle of any range that is left free, and against the pure element for any added atoms. That with no reservoir has each cell at the potentials that favour it least, of those that the two crystals allow with the difference between the two mixed elements held as given. A relaxation has settled once its forces are under 0.12 eV/Å and the next step promises under 0.03 eV, or once they are under 0.35 eV/Å and two steps have gained under 0.03 eV.", "check_against_measurements": {"summary": "This method failed its comparison with measurements on such contacts. Against 47 published barriers of cleanly laid contacts on III–V crystals, nearly all pure metals and two on an antimony-covered face, it was 0.30 eV off (root mean square), and 0.19 eV too low on average. The difference between two contacts on one crystal was 0.22 eV off, which is worse than the 0.17 eV of predicting none, though the difference between two semiconductors under one metal did beat that. These compounds, the ordered alloys and interface energies are unchecked. So these values are this method's, and aren't known to be a real contact's.", "properties": {}}, "notes": ["with one cell, the barrier is that of the arrangement found, and another search could give a different one", "every interface is clean and at 0 K; the search lets the outer 3 to 4 Å of each crystal mix, which for a reactive metal can take up most or all of the contact, as that may be only 11 Å thick", "the search is short and can miss the lowest arrangement, and the barriers have no image lowering or band bending", "the k-mesh is shifted to leave out the zone's centre, so states at a band's very edge aren't sampled; a negative barrier means that the Fermi level lies in the band, and its size is rough", "VASP supplied the band edges' small steps from the k-mesh to the true extrema, and the spin–orbit shift", "the two mixed elements' chemical potentials differ as the energies of formation of CdSe and CdTe do, or as nearly as the contact allows", "Cd₂SeTe is an ordered crystal, which stands for the alloy with equal parts", "a parent compound's calculated gap is 0.2 to 0.4 eV too narrow, so this crystal's is probably narrower than the real alloy's", "the comparison with measurements above has no II–VI crystal; in a separate one, electron barriers on ZnS, ZnTe and CdTe were nearly 0.4 eV too low"], "caution": "Some of these results are doubtful; see the notes after them.", "electron_barrier_eV": -0.25, "hole_barrier_eV": 1.35, "hse06_band_gap_eV": 1.1, "interface_energy_J_per_m2": 0.74, "interface_energy_with_no_reservoir_J_per_m2": 1.46, "values_are": "means over the cells", "cells_without_a_result": 0, "barrier_standard_error_eV": 0.14, "barrier_standard_error_is": "from the 0.14 eV by which such a contact's cells usually scatter", "chemical_potentials_against_the_elements_eV": {"Cd": -0.55, "Se": -0.95, "Te": -0.55, "Zr": -1.49, "Rh": -0.5}, "cells": [{"contact_face": "(110)", "contact_strains_percent": [-0.8, -1.4], "area_angstrom2": 85.4, "formula": "Cd35Rh52Se20Te19Zr21", "electron_barrier_eV": -0.25, "hole_barrier_eV": 1.35, "interface_energy_J_per_m2": 0.74, "k_mesh": [4, 2, 1], "largest_force_eV_per_angstrom": 0.056, "relaxation_settled": true, "thickest_mixed_layer_angstrom": 0.2, "contact_atoms": 73, "contact_atoms_over_3.6_angstrom_from_the_semiconductors": 46, "structure_from_the_learned_potential": {"lattice_angstrom": [[4.501, 6.324, 0.0], [-9.002, 6.324, 0.0], [-2.962, -1.672, 40.388]], "species": ["Zr", "Zr", "Zr", "Rh", "Zr", "Rh", "Rh", "Rh", "Rh", "Rh", "Rh", "Rh", "Rh", "Rh", "Rh", "Rh", "Rh", "Zr", "Zr", "Zr", "Zr", "Rh", "Rh", "Rh", "Te", "Te", "Te", "Se", "Cd", "Cd", "Se", "Cd", "Cd", "Cd", "Se", "Se", "Cd", "Se", "Te", "Te", "Cd", "Cd", "Te", "Cd", "Se", "Cd", "Se", "Cd", "Se", "Cd", "Cd", "Te", "Cd", "Te", "Cd", "Te", "Se", "Cd", "Se", "Cd", "Se", "Cd", "Cd", "Te", "Cd", "Te", "Cd", "Te", "Se", "Cd", "Se", "Cd", "Se", "Cd", "Cd", "Te", "Cd", "Te", "Cd", "Te", "Se", "Cd", "Se", "Cd", "Se", "Cd", "Cd", "Cd", "Cd", "Te", "Te", "Te", "Se", "Se", "Cd", "Te", "Cd", "Zr", "Se", "Rh", "Rh", "Rh", "Zr", "Zr", "Zr", "Rh", "Zr", "Rh", "Rh", "Rh", "Rh", "Rh", "Rh", "Rh", "Rh", "Rh", "Rh", "Zr", "Rh", "Rh", "Zr", "Zr", "Zr", "Rh", "Rh", "Rh", "Rh", "Rh", "Rh", "Rh", "Rh", "Rh", "Rh", "Rh", "Rh", "Zr", "Zr", "Zr", "Zr", "Rh", "Rh", "Rh", "Rh", "Rh", "Rh", "Rh", "Rh"], "cartesian_positions_angstrom": [[4.147, 5.999, -18.792], [-2.607, 6.016, -18.72], [1.899, 2.852, -18.691], [1.884, 7.614, -18.704], [-0.367, 9.177, -18.67], [-0.355, 4.397, -18.698], [-2.581, 10.759, -18.66], [-4.867, 7.61, -18.655], [-0.324, 6.74, -17.394], [-0.362, 2.028, -17.374], [-2.634, 8.376, -17.322], [1.869, 5.266, -17.336], [-7.098, 6.814, -17.318], [-2.599, 3.644, -17.274], [-4.836, 9.948, -17.249], [-4.855, 5.314, -17.215], [4.205, 6.058, -15.996], [-2.545, 10.719, -15.949], [-0.343, 4.251, -15.969], [1.908, 7.631, -15.942], [-5.03, 7.707, -15.822], [-2.403, 6.198, -15.787], [-0.709, 8.364, -15.441], [1.127, 1.849, -15.185], [2.587, 4.19, -15.087], [-3.922, 4.258, -14.995], [-2.807, 8.537, -13.868], [-1.12, 2.361, -13.839], [-0.336, 6.382, -13.659], [-4.154, 12.413, -13.393], [-6.306, 7.781, -13.201], [-5.723, 5.253, -13.004], [-2.02, 3.336, -11.46], [2.224, 3.428, -11.348], [0.069, 5.027, -11.356], [-4.522, 11.182, -11.106], [-2.542, 9.357, -11.092], [-4.546, 4.277, -10.925], [-2.202, 1.701, -9.128], [-6.726, 7.986, -9.092], [-4.645, 6.078, -8.942], [0.082, 6.3, -8.969], [-2.352, 7.717, -8.909], [0.016, 0.023, -8.85], [-4.545, 4.672, -6.693], [-2.296, 9.56, -6.746], [-4.509, 11.068, -6.742], [2.245, 3.25, -6.754], [0.018, 4.761, -6.779], [-2.238, 3.27, -6.76], [-4.501, 6.213, -4.5], [-2.25, 7.905, -4.5], [-4.501, 12.537, -4.5], [-6.751, 7.905, -4.5], [0.0, 6.213, -4.5], [2.25, 7.905, -4.5], [-4.501, 4.744, -2.25], [-2.25, 9.598, -2.25], [-4.501, 11.068, -2.25], [2.25, 3.273, -2.25], [0.0, 4.744, -2.25], [-2.25, 3.273, -2.25], [-4.501, 6.213, 0.0], [-2.25, 7.905, 0.0], [-4.501, 12.537, 0.0], [-6.751, 7.905, 0.0], [0.0, 6.213, 0.0], [2.25, 7.905, 0.0], [-4.501, 4.744, 2.25], [-2.25, 9.598, 2.25], [-4.501, 11.068, 2.25], [2.25, 3.273, 2.25], [0.0, 4.744, 2.25], [-2.25, 3.273, 2.25], [-4.501, 6.213, 4.5], [-2.25, 7.905, 4.5], [-4.501, 12.537, 4.5], [-6.751, 7.905, 4.5], [0.0, 6.213, 4.5], [2.25, 7.905, 4.5], [-4.448, 4.767, 6.804], [-2.201, 9.623, 6.737], [-4.564, 10.924, 6.614], [2.134, 3.236, 6.745], [-0.062, 4.745, 6.732], [-2.272, 3.175, 6.843], [0.021, 6.547, 8.654], [4.38, 6.1, 8.722], [-4.4, 6.345, 8.981], [-6.874, 7.803, 8.918], [-2.222, 8.138, 9.133], [-2.149, 1.662, 9.359], [0.15, 5.039, 10.971], [-4.557, 10.84, 11.046], [0.614, 2.177, 11.257], [-3.316, 4.884, 11.411], [-2.108, 9.019, 11.87], [2.422, 5.984, 12.007], [-5.76, 6.847, 12.039], [-3.487, 7.162, 13.177], [-5.347, 4.601, 13.178], [1.028, 4.045, 13.226], [-1.092, 5.866, 13.3], [-5.543, 9.212, 13.318], [-7.924, 5.867, 13.319], [-0.898, 1.413, 13.35], [-3.272, 2.76, 13.406], [-1.081, 8.289, 14.487], [1.176, 6.695, 14.539], [-3.281, 9.849, 14.554], [3.398, 5.151, 14.634], [-5.623, 6.744, 14.781], [-1.103, 3.584, 14.818], [1.234, 1.973, 14.82], [-3.291, 5.098, 14.816], [-1.041, 5.967, 16.06], [-7.85, 5.884, 16.062], [-3.3, 7.528, 16.042], [-5.533, 9.123, 16.069], [-3.352, 2.708, 16.07], [-5.59, 4.307, 16.048], [1.193, 4.37, 16.093], [-1.084, 1.158, 16.136], [-3.322, 5.132, 17.494], [1.192, 1.964, 17.505], [-1.074, 8.29, 17.476], [3.437, 5.128, 17.508], [-5.559, 6.707, 17.471], [-1.067, 3.552, 17.509], [-3.318, 9.87, 17.489], [1.181, 6.709, 17.495], [-5.568, 4.341, 18.876], [-1.06, 1.18, 18.906], [-3.322, 7.501, 18.891], [1.183, 4.33, 18.878], [-3.326, 2.76, 18.882], [-7.808, 5.92, 18.896], [-1.073, 5.925, 18.879], [-5.562, 9.078, 18.897], [-1.076, 3.547, 20.286], [-5.564, 6.715, 20.301], [1.187, 6.71, 20.257], [-3.312, 9.875, 20.306], [-3.321, 5.133, 20.275], [1.189, 1.958, 20.304], [-1.075, 8.294, 20.279], [3.446, 5.136, 20.287]]}, "structure_relaxed_in_r2scan": {"lattice_angstrom": [[4.501, 6.324, 0.0], [-9.002, 6.324, 0.0], [-2.978, -1.677, 40.399]], "species": ["Zr", "Zr", "Zr", "Rh", "Zr", "Rh", "Rh", "Rh", "Rh", "Rh", "Rh", "Rh", "Rh", "Rh", "Rh", "Rh", "Rh", "Zr", "Zr", "Zr", "Zr", "Rh", "Rh", "Rh", "Te", "Te", "Te", "Se", "Cd", "Cd", "Se", "Cd", "Cd", "Cd", "Se", "Se", "Cd", "Se", "Te", "Te", "Cd", "Cd", "Te", "Cd", "Se", "Cd", "Se", "Cd", "Se", "Cd", "Cd", "Te", "Cd", "Te", "Cd", "Te", "Se", "Cd", "Se", "Cd", "Se", "Cd", "Cd", "Te", "Cd", "Te", "Cd", "Te", "Se", "Cd", "Se", "Cd", "Se", "Cd", "Cd", "Te", "Cd", "Te", "Cd", "Te", "Se", "Cd", "Se", "Cd", "Se", "Cd", "Cd", "Cd", "Cd", "Te", "Te", "Te", "Se", "Se", "Cd", "Te", "Cd", "Zr", "Se", "Rh", "Rh", "Rh", "Zr", "Zr", "Zr", "Rh", "Zr", "Rh", "Rh", "Rh", "Rh", "Rh", "Rh", "Rh", "Rh", "Rh", "Rh", "Zr", "Rh", "Rh", "Zr", "Zr", "Zr", "Rh", "Rh", "Rh", "Rh", "Rh", "Rh", "Rh", "Rh", "Rh", "Rh", "Rh", "Rh", "Zr", "Zr", "Zr", "Zr", "Rh", "Rh", "Rh", "Rh", "Rh", "Rh", "Rh", "Rh"], "cartesian_positions_angstrom": [[4.152, 5.996, -18.804], [-2.599, 6.017, -18.785], [1.904, 2.851, -18.716], [1.876, 7.627, -18.699], [-0.36, 9.182, -18.699], [-0.352, 4.409, -18.685], [-2.574, 10.754, -18.631], [-4.859, 7.617, -18.654], [-0.332, 6.743, -17.394], [-0.359, 2.018, -17.38], [-2.625, 8.348, -17.303], [1.898, 5.276, -17.329], [-7.108, 6.806, -17.31], [-2.599, 3.701, -17.274], [-4.848, 9.981, -17.229], [-4.82, 5.316, -17.239], [4.219, 6.084, -15.976], [-2.527, 10.656, -15.957], [-0.316, 4.237, -15.997], [1.888, 7.673, -15.982], [-5.092, 7.722, -15.872], [-2.433, 6.164, -15.764], [-0.719, 8.345, -15.439], [1.124, 1.914, -15.219], [2.612, 4.235, -15.065], [-4.015, 4.26, -14.985], [-2.844, 8.405, -13.875], [-1.164, 2.289, -13.796], [-0.371, 6.363, -13.667], [-4.13, 12.468, -13.387], [-6.347, 7.82, -13.175], [-5.742, 5.291, -12.94], [-2.027, 3.329, -11.475], [2.249, 3.444, -11.359], [0.074, 5.025, -11.348], [-4.487, 11.171, -11.085], [-2.489, 9.363, -11.139], [-4.523, 4.293, -10.868], [-2.193, 1.692, -9.113], [-6.733, 7.99, -9.082], [-4.64, 6.101, -8.918], [0.088, 6.287, -8.976], [-2.339, 7.728, -8.922], [0.018, -0.002, -8.852], [-4.536, 4.674, -6.672], [-2.286, 9.562, -6.768], [-4.502, 11.062, -6.719], [2.25, 3.257, -6.766], [0.023, 4.764, -6.764], [-2.232, 3.276, -6.778], [-4.501, 6.213, -4.5], [-2.25, 7.905, -4.5], [-4.501, 12.537, -4.5], [-6.751, 7.905, -4.5], [0.0, 6.213, -4.5], [2.25, 7.905, -4.5], [-4.501, 4.744, -2.25], [-2.25, 9.598, -2.25], [-4.501, 11.068, -2.25], [2.25, 3.273, -2.25], [0.0, 4.744, -2.25], [-2.25, 3.273, -2.25], [-4.501, 6.213, 0.0], [-2.25, 7.905, 0.0], [-4.501, 12.537, 0.0], [-6.751, 7.905, 0.0], [0.0, 6.213, 0.0], [2.25, 7.905, 0.0], [-4.501, 4.744, 2.25], [-2.25, 9.598, 2.25], [-4.501, 11.068, 2.25], [2.25, 3.273, 2.25], [0.0, 4.744, 2.25], [-2.25, 3.273, 2.25], [-4.501, 6.213, 4.5], [-2.25, 7.905, 4.5], [-4.501, 12.537, 4.5], [-6.751, 7.905, 4.5], [0.0, 6.213, 4.5], [2.25, 7.905, 4.5], [-4.437, 4.769, 6.781], [-2.199, 9.665, 6.715], [-4.561, 10.937, 6.608], [2.162, 3.206, 6.783], [-0.024, 4.73, 6.703], [-2.247, 3.189, 6.852], [0.087, 6.533, 8.624], [4.41, 6.101, 8.752], [-4.372, 6.288, 9.014], [-6.828, 7.792, 8.964], [-2.194, 8.1, 9.036], [-2.118, 1.699, 9.313], [0.141, 5.112, 10.972], [-4.53, 10.872, 11.034], [0.608, 2.192, 11.293], [-3.351, 4.938, 11.506], [-2.016, 8.952, 11.756], [2.427, 5.955, 12.021], [-5.739, 6.83, 12.174], [-3.451, 7.301, 13.223], [-5.445, 4.511, 13.211], [0.996, 4.055, 13.204], [-1.099, 5.87, 13.349], [-5.55, 9.232, 13.36], [-7.937, 5.843, 13.36], [-0.942, 1.402, 13.369], [-3.307, 2.748, 13.437], [-1.105, 8.287, 14.481], [1.171, 6.69, 14.564], [-3.294, 9.841, 14.554], [3.382, 5.158, 14.646], [-5.633, 6.745, 14.766], [-1.118, 3.582, 14.806], [1.199, 1.989, 14.811], [-3.334, 5.127, 14.768], [-1.057, 5.965, 16.073], [-7.856, 5.893, 16.074], [-3.309, 7.521, 16.089], [-5.543, 9.12, 16.081], [-3.367, 2.712, 16.076], [-5.6, 4.31, 16.081], [1.178, 4.364, 16.139], [-1.106, 1.154, 16.183], [-3.331, 5.125, 17.482], [1.182, 1.962, 17.505], [-1.08, 8.284, 17.493], [3.43, 5.125, 17.532], [-5.579, 6.713, 17.491], [-1.083, 3.552, 17.521], [-3.334, 9.872, 17.491], [1.162, 6.707, 17.511], [-5.578, 4.35, 18.866], [-1.076, 1.18, 18.915], [-3.337, 7.494, 18.901], [1.174, 4.328, 18.883], [-3.336, 2.76, 18.882], [-7.822, 5.921, 18.895], [-1.09, 5.918, 18.882], [-5.573, 9.075, 18.904], [-1.091, 3.547, 20.295], [-5.582, 6.718, 20.31], [1.163, 6.706, 20.272], [-3.332, 9.882, 20.293], [-3.331, 5.127, 20.272], [1.181, 1.958, 20.308], [-1.081, 8.294, 20.272], [3.436, 5.126, 20.3]]}}], "notes_on_the_results": {"notes": ["in cell 1 the two interfaces together are rich in the semiconductor's anions, as the search could choose among a face's endings and add atoms; a real contact with fewer to draw on could have another barrier", "at electron barriers under 0.14 eV the Fermi level is inside r²SCAN's own conduction band, whose electrons may hold the barrier up", "the search could add or remove atoms at the chemical potentials given, as if from a reservoir, and the interface energy includes what that gained; had the two crystals been their only source, with pure elements left over or the alloy's proportions shifted, the same cells would give 1.46 J/m², or less if those elements reacted in turn"]}, "run_times": ["structure search with the learned potential PET-MAD, 2 runs (147 to 159 atoms): 986 to 1,025 s each on 16 vCPUs (AMD EPYC).", "r²SCAN relaxation in our DFT code (147 atoms): 415 s on 16 vCPUs (AMD EPYC).", "r²SCAN single point in our DFT code (147 atoms): 1,011 s on 16 vCPUs (AMD EPYC)."]}